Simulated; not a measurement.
{"formula": "CrFe5Al4", "space_group": "P4/mmm", "property": "magnetic moments under pressure", "method": {"name": "r²SCAN, from cells of slightly less and more volume with the shape and atoms relaxed, at 0 K", "program": "dft", "known_error": "In our tests of r²SCAN on three strongly magnetic metals, the net moment's fall with pressure was within 12% of the measured one in two of them, but three times too small in YFe₂, and in 29 crystals whose d ln m/d ln V was 1 or more, another meta-GGA found no magnetic order in half, and typically differed by a factor of two in the rest."}, "notes": ["The remaining notes are on the crystal's structure and ground state.", "r²SCAN puts the magnetic metals Cr, Fe and Co too low in energy beside many of their compounds, so one that has been made can seem unstable, most of all where that element is among its competing phases.", "r²SCAN can give a metal moments that are too large, or that the real one lacks, and can choose the wrong order."], "caution": "Some of these results are doubtful; see the notes after them.", "structure": {"cell": {"a": 2.911, "c": 14.464}, "sites": [["Cr", "1a", 0, 0, 0], ["Fe", "1d", 0.5, 0.5, 0.5], ["Fe", "2h", 0.5, 0.5, 0.0923], ["Fe", "2h", 0.5, 0.5, 0.2932], ["Al", "2g", 0, 0, 0.1973], ["Al", "2g", 0, 0, 0.3924]], "relaxed_in": "r²SCAN", "starting_structure": "a calculated one from the Alexandria database"}, "values": {"log_moment_slope_with_log_volume": 1.42, "hydrostatic_bulk_modulus_GPa": 138}, "ground_state": {"method": "r²SCAN", "program": "dft", "energy_above_hull_meV_per_atom": 144, "magnetic_order": "antiferromagnetic"}, "notes_on_the_results": {"notes": ["With 2% less and more volume (steps of 0.02 in ln V), and the shape and atoms relaxed, in the same magnetic order, the pressure changes by +2.88 and −2.64 GPa, which is a bulk modulus of 138 GPa. Each 1% of volume changes a by 0.34% and c by 0.33%.", "The integral of the spin density's size, which is 1.27 μB per atom, changes by −2.89% when squeezed and by +2.79% when stretched, so d ln m/d ln V is 1.42.", "Its elastic constants didn't settle whether the structure is mechanically stable, and these results are for it with its symmetry kept."]}, "run_times": {"this_property": ["r²SCAN relaxation in a fixed cell, 5 runs (20 atoms, 392 k-points, spin-polarised): from 31 s (2 steps) to 62 s (4 steps) on 16 vCPUs (AMD EPYC), summing to 4.0 min."]}}